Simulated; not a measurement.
{"formula": "TiPd6Au2", "space_group": "C2/m", "property": "optical response and colour of a metal", "method": {"name": "r²SCAN", "program": "dft", "known_error": "In our tests on 21 metals, its reflectance near 633 nm missed the measured one by 4 percentage points in the median, but by 19 to 28 in copper, TiN and AuAl₂, and in an earlier test by 38 in VN."}, "notes": ["The spectrum is that of independent particles, without local fields or spin–orbit coupling. The free electrons' damping isn't calculated, but taken as 0.1 eV. The transitions between bands are smeared by 0.1 eV, and their lifetimes, which would smooth peaks and dips, are left out.", "A reflectance is a flat surface's at normal incidence, and the colour is that of its mirror reflection in daylight. They and ε are means over polarisations. The film is free-standing and has that mean ε, and the sunlight is AM1.5G. The sphere is far smaller than the wavelength, and a value for a range is a mean over photon energy.", "r²SCAN puts the filled d bands of Au too high, so any transitions from them begin too low, in a true metal by some tenths of an eV.", "The lowest plasmon is taken as the first energy at which ε₁ rises through zero with an ε₂ under 2, or under 5 if that zero is sharp."], "caution": "The crystal's structure or ground state is in some doubt; see the notes after the results.", "structure": {"cell": {"a": 8.786, "b": 4.006, "c": 8.288, "beta": 107.99}, "sites": [["Ti", "2a", 0, 0, 0], ["Pd", "4i", 0.0018, 0, 0.3248], ["Pd", "4i", 0.3354, 0, 0.1083], ["Pd", "4i", 0.3367, 0, 0.4455], ["Au", "4i", 0.3314, 0, 0.7774]], "relaxed_in": "r²SCAN", "starting_structure": "a calculated one from the Alexandria database"}, "values": {"unscreened_plasma_energy_of_free_electrons_eV": 3.55, "least_unscreened_plasma_energy_over_polarisations_eV": 2.94, "polarisation_of_plasmon_and_onset": "in the direction in which the crystal conducts best", "lowest_plasmon_eV": null, "interband_onset_eV": null, "reflectance_percent": {"450 nm": 62, "550 nm": 65, "633 nm": 65, "650 nm": 66}, "permittivity_at_633_nm": {"ε1": -8.1, "ε2": 29}, "interband_ε2": {"0.5 eV": 91, "0.75 eV": 63, "1 eV": 55, "1.25 eV": 47, "1.5 eV": 44, "2 eV": 28, "3 eV": 15, "5 eV": 4.9}, "plasmonic_quality_−ε1/ε2_at_633_nm": 0.28, "colour_CIELAB": {"L*": 85, "a*": -1, "b*": 2, "C*": 3}, "sunlight_absorbed_by_an_opaque_piece_percent": 33, "daylight_through_a_10_nm_film_percent": 16, "width_of_hyperbolic_range_eV": 0.0, "absorption_of_a_small_sphere_in_water_um2_per_um3": {"400 to 700 nm": 12, "700 to 1350 nm": 3.2}, "mean_interband_ε2_from_800_to_2500_nm": 57}, "ground_state": {"method": "r²SCAN", "program": "dft", "energy_above_hull_meV_per_atom": 23, "magnetic_order": "none"}, "notes_on_the_results": {"notes": ["The free electrons' plasma energy is 3.55 eV (4.3 at 19° from c, 3.2 at 37° from a and 2.9 along b). The plasmon is given for light polarised in the direction in which the crystal conducts best. That polarisation's ε₁ first rises through zero at 0.75 eV, but with an ε₂ of 53 that is too damped to count as a plasmon. That polarisation has no plasmon up to 24 eV.", "For light polarised in the direction in which the crystal conducts best, the ε₂ of the transitions between bands is already over 1 at 0.3 eV, the lowest energy that is looked at, so no onset is given.", "At 633 nm, depending on the polarisation, the reflectance runs from 61 to 69%, a contrast of 8 points.", "The absorption of a small sphere of it in water has no strong, clear peak between 0.5 and 5 eV, but rises to 107 μm² per μm³ by 5 eV. The sphere's plasmon needs ε₁ near −3.5 and a small ε₂.", "From 0.65 eV to 1.52 eV, ε₁ is negative for one polarisation and positive for another, and that is the widest of several such stretches. But to count as hyperbolic it has to be larger in size than ε₂ in both, and no such range is 0.05 eV wide. Within that stretch it comes nearest at 1.24 eV, where ε is −11 + 49i at 3° from a and 9.5 + 43i nearly perpendicular to the ab plane.", "The remaining notes are on the crystal's structure and ground state.", "Another structure of this formula, one built by analogy with a form of ZrPd₆Au₂, in space group P4_2/mnm, lies 23 meV per atom below the crystal."]}, "run_times": {"this_property": ["r²SCAN single point with independent-particle optics (9 atoms, 480 k-points, 240-point k-mesh for the optics, 159 bands, k·p interpolation between the k-points): 5.0 min on 4 vCPUs (Intel Xeon)."]}}